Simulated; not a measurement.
{"formula": "CsNiInCl6", "space_group": "P312", "property": "magnetic ordering temperature, exchange couplings and magnons", "method": {"name": "r²SCAN+U+rVV10 (U = 2.4 eV on Ni) fit to collinear orders' energies, with a classical Monte Carlo", "program": "The DFT code and UppASD 6.0.2", "known_error": "On oxides and fluorides with a U it was mostly too low, and came within a quarter of the measured ordering temperature for 7 of 9 in our first test but only 1 of 11 in a second, where it gave 0.1 to 2 times the measured one, and it was far too high for a ferromagnetic iodide."}, "notes": ["These values belong to the calculated collinear order, which may well not be the real one, and another order would have others.", "The couplings are from the energies of collinear orders, with the relaxed crystal held. 10 runs were made, in cells of up to 36 atoms. The k-meshes have 12 to 32 points.", "The remaining notes are on the crystal's structure and ground state.", "In our tests on five chlorides and bromides, the gap in r²SCAN with a U was up to 1.5 eV too narrow.", "r²SCAN+U+rVV10 can choose the wrong magnetic order, or give one to a crystal that really has none."], "caution": "Some of these results are doubtful; see the notes after them.", "values": {"curie_temperature_K": null}, "structure": {"cell": {"a": 6.364, "c": 7.831}, "sites": [["Cs", "1a", 0, 0, 0], ["Ni", "1d", "1/3", "2/3", 0.5], ["In", "1f", "2/3", "1/3", 0.5], ["Cl", "6l", 0.0128, 0.3709, 0.6798]], "relaxed_in": "r²SCAN+U+rVV10 (U = 2.4 eV on Ni)", "starting_structure": "a calculated one from the Alexandria database"}, "ground_state": {"method": "r²SCAN+U+rVV10", "program": "dft", "energy_above_hull_meV_per_atom": 42, "magnetic_order": "ferromagnetic", "kind_of_order_is_decided_in_this_method": false}, "notes_on_the_results": {"notes": ["The fit is too poor for any of the figures below to be given as a value. Such a misfit comes from couplings of more than two spins, from orbitals that are filled differently in different orders, or from longer couplings than could be fitted.", "They are fitted to E = −Σ J e·e over pairs of unit vectors, so a positive J favours parallel spins. There are 2 couplings, out to 7.8 Å, which take in those of longer bonds. Of the couplings, 1 is too small to tell from none, and taken as none. The fit misses the energies by 0.01 meV per spin, where those energies span 0.05 meV per spin. The spins are Ni 2.0 μB, by the orders' net moments.", "No coupling reaches 0.01 meV, so its spins are as good as free, and there are no values.", "The remaining notes are on the crystal's structure and ground state.", "The magnetic order is undecided, since the lowest states are too close to rank with confidence.", "The gap depends on the order: in r²SCAN+U+rVV10 and on the same k-points, another state, with opposed spins and no net moment, has a gap that is 0.06 eV wider."]}, "run_times": {"this_property": ["r²SCAN+U+rVV10 single point, 8 runs (spin-polarised): from 6 s (18 atoms, 24 k-points) to 28 s (36 atoms, 12 k-points) on 16 vCPUs, summing to 1.9 min.", "r²SCAN+U+rVV10 single point, 2 runs (18 atoms, 32 k-points, spin-polarised): 40 to 45 s each on 4 vCPUs (Intel Xeon).", "Together these used 36 vCPU-minutes."]}}